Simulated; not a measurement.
{"formula": "YbCuW2O8", "space_group": "P2/c", "property": "lattice thermal conductivity", "of": {"temperature_K": 600}, "method": {"name": "the phonons' Boltzmann equation with three-phonon, four-phonon and isotope scattering but none by electrons or spins, and wave-like tunnelling between branches, on forces from r²SCAN", "program": "The DFT code, phono3py 4.13 and FourPhonon 1.3, with our own scripts for the force constants", "known_error": "In our test on six metals, against the lattice's part in published calculations that have the electrons' scattering, three came within 15% and three were about 2 to 4 times too high, and four carbides and nitrides that we checked for their high values were 4 to 9 times too high."}, "notes": ["The conductivity is a mean over directions, for the perfect lattice as it is at 0 K, whether or not that survives to this temperature.", "The force constants were fitted to the forces in 70 randomly displaced supercells, without the long-range forces of Born charges, which need a gap.", "The forces are those of the ferromagnetic state that was calculated, at 0 K. Heat that the spins carry is left out, and so is their scattering of phonons. That scattering would lower the lattice's part, above all where the spins are disordered.", "In r²SCAN the crystal has no gap, or one of under 0.1 eV. Heat that electrons carry, which is most of a good metal's, is left out, and so is their scattering of phonons. In our test, InAs, InSb and black phosphorus, whose calculated gaps are under 0.1 eV, came within 13% of their measured conductivities. Cu, TiC and θ-TaN came within 15% of the lattice's part in published calculations that have that scattering, but W was 4 times as high. Al was about 2 to 3.5 times as high as published even without it. TiN, HfN, TaC and NbC, which were checked for their high values, were 4 to 9 times as high as published lattice parts.", "The strongest bonds set the cubic forces' share, which says little of a loosely held atom.", "The carriers' medians are weighted by the heat that each mode carries, and that of the free path needn't be the product of the other two. These medians follow whichever modes still carry the heat, so more scattering can raise them.", "The carriers' speed along a direction is only its part that way, and the figures that name no direction are of the mean.", "Branches are counted from the lowest at each wavevector.", "The phonons' mesh has 315 wavevectors, and a listed mode's share of the heat is that of all its equivalent wavevectors together. The modes nearest Γ also stand for the longer waves that the mesh misses, so their shares, and those of the lowest frequencies, depend on the mesh.", "Tunnelling between branches is in the conductivity, and is left out of the shares of the heat and of the medians.", "An element's sites are numbered in the order in which the structure lists them.", "The heat capacity and the diffusivity too are the vibrations' alone.", "The supercells' electrons are smeared by 0.2 eV, which weakens any anomaly that comes from the Fermi surface.", "Wavevectors q are in the reciprocal axes of the conventional cell.", "The values leave out spin–orbit coupling.", "The remaining notes are on the crystal's structure and ground state.", "r²SCAN binds trivalent Yb too weakly, by about 0.6 eV for each Yb atom beyond its usual error, and divalent YbCl₂ by 0.4, in our tests against measurement. It also puts Yb's filled 4f levels too high, which narrows the gap of a compound of divalent Yb or closes it.", "r²SCAN can give a metal moments that are too large, or that the real one lacks, and can choose the wrong order."], "caution": "Some of these results are doubtful; see the notes after them.", "structure": {"cell": {"a": 4.956, "b": 5.938, "c": 10.873, "beta": 114.53}, "sites": [["Yb", "2e", 0, 0.1738, 0.25], ["Cu", "2f", 0.5, 0.7785, 0.25], ["W", "4g", 0.2391, 0.3246, 0.9868], ["O", "4g", 0.1567, 0.4103, 0.61], ["O", "4g", 0.2169, 0.1326, 0.1084], ["O", "4g", 0.2767, 0.1421, 0.8623], ["O", "4g", 0.345, 0.3898, 0.4033]], "relaxed_in": "r²SCAN", "starting_structure": "a measured one from the Crystallography Open Database"}, "values": {"conductivity_W_per_m_K": 1.2, "conductivity_by_axis_W_per_m_K": {"a": 1.7, "b": 0.76, "c": 1.3}, "principal_conductivities_W_per_m_K": [0.76, 1.1, 1.7], "isotopically_pure_conductivity_W_per_m_K": 1.2, "conductivity_in_100_nm_grains_W_per_m_K": 1.1, "conductivity_by_axis_within_one_100_nm_grain_W_per_m_K": {"a": 1.6, "b": 0.72, "c": 1.2}, "frequency_below_which_heat_is_carried_in_100_nm_grains_cm-1": {"50%": 53, "90%": 302}, "percent_of_heat_by_the_lowest_three_branches_in_100_nm_grains": 47, "lattice_thermal_diffusivity_mm2_per_s": 0.37, "isochoric_heat_capacity_MJ_per_m3_K": 3.15, "heat_carriers": {"median_free_path_nm": 2.7, "median_speed_km_per_s": 1.9, "median_lifetime_ps": 1.6, "percent_of_heat_capacity_that_carries_half_the_heat": 1.4}, "heat_carriers_along_the_best_direction": {"median_speed_km_per_s": 1.6, "median_lifetime_ps": 1.3, "percent_of_heat_capacity_that_carries_half_the_heat": 1.2}, "heat_carriers_along_the_worst_direction": {"median_speed_km_per_s": 1.3, "median_lifetime_ps": 2.3, "percent_of_heat_capacity_that_carries_half_the_heat": 0.32}, "frequency_below_which_heat_is_carried_cm-1": {"50%": 50, "90%": 290}, "percent_of_heat_by_frequency_cm-1": {"0 to 50": 49, "50 to 100": 23, "100 to 150": 8, "150 to 200": 4, "200 to 250": 3, "250 to 300": 4, "300 to 350": 3, "350 to 400": 2, "over 400": 5}, "percent_of_heat_by_branch": {"1": 14, "2": 26, "3": 10, "4": 10, "5": 2, "6": 2, "7 to 72": 35}, "modes_that_carry_the_most_heat": [{"branch": 2, "at": "q = (0, 1/7, 0)", "equivalent_wavevectors": 2, "frequency_cm-1": 21, "speed_km_per_s": 2.5, "lifetime_ps": 16, "percent_of_heat": 2.9}, {"branch": 2, "at": "q = (1/9, 0, 0)", "equivalent_wavevectors": 2, "frequency_cm-1": 22, "speed_km_per_s": 2.7, "lifetime_ps": 15, "percent_of_heat": 2.8}, {"branch": 2, "at": "q = (0, 1/7, 1/5)", "equivalent_wavevectors": 4, "frequency_cm-1": 28, "speed_km_per_s": 2.9, "lifetime_ps": 7.1, "percent_of_heat": 2.7}, {"branch": 4, "at": "q = (1/9, 0, −1/5)", "equivalent_wavevectors": 2, "frequency_cm-1": 46, "speed_km_per_s": 5.1, "lifetime_ps": 3.7, "percent_of_heat": 2.5}, {"branch": 2, "at": "q = (1/9, 1/7, −1/5)", "equivalent_wavevectors": 4, "frequency_cm-1": 30, "speed_km_per_s": 2.6, "lifetime_ps": 7.9, "percent_of_heat": 2.3}, {"branch": 1, "at": "q = (1/9, 0, 0)", "equivalent_wavevectors": 2, "frequency_cm-1": 21, "speed_km_per_s": 2.5, "lifetime_ps": 12, "percent_of_heat": 1.9}, {"branch": 2, "at": "q = (0, 0, 1/5)", "equivalent_wavevectors": 2, "frequency_cm-1": 17, "speed_km_per_s": 2.5, "lifetime_ps": 13, "percent_of_heat": 1.8}, {"branch": 1, "at": "q = (0, 1/7, 1/5)", "equivalent_wavevectors": 4, "frequency_cm-1": 18, "speed_km_per_s": 2.3, "lifetime_ps": 6.4, "percent_of_heat": 1.6}], "heat_capacity_weighted_anharmonic_linewidth_percent_of_frequency": 7.9, "cubic_forces_at_classical_thermal_displacements_percent_of_harmonic": 23, "four_phonon_percent_of_heat_carrying_phonons_scattering": 15, "tunnelling_percent_of_conductivity": 45}, "ground_state": {"method": "r²SCAN", "program": "dft", "energy_above_hull_meV_per_atom": 0, "magnetic_order": "ferromagnetic", "kind_of_order_is_decided_in_this_method": false}, "notes_on_the_results": {"notes": ["The direction of the lowest principal value lies along b.", "The conductivity would be 10% higher without four-phonon scattering, and unchanged in the relaxation-time approximation.", "Our own correction for the longest sound waves, which phono3py's mesh samples poorly, gives 7% of the conductivity.", "The grains' walls are taken to scatter every phonon. The conductivity in grains includes 0.54 W/(m K) of tunnelling, which was calculated again with the walls' scattering added to the modes' widths. The values by axis within one grain include tunnelling.", "Tunnelling isn't calculated again for the mean values without four-phonon scattering and with one isotope of each element, but is held at 0.54 W/(m K).", "By the fitted force constants, the lowest optical mode at Γ is 35 cm⁻¹, with 53% of its kinetic energy on W, 30% on O (12% on O1 and 13% on O2) and 12% on Yb; and the lowest mode of the waves that double the cell, at q = (0, 0, 1/2), is 27 cm⁻¹, moving the atoms mostly along b, with 51% of its kinetic energy on W, 22% on Yb and 19% on O. Under 40 cm⁻¹ the fit can be off by tens of cm⁻¹, and can hide a weak instability. A mode can be low because its atoms are heavy, so these shares needn't show which atom is held most loosely.", "At 600 K its phonons are strongly damped. Heat then also shifts their frequencies, which is left out, and can change the value by a third or more.", "The fitted force constants give no imaginary phonon.", "Its harmonic spectrum, by frozen waves, isn't settled, since shifts of the atoms by about 0.003 Å changed the energy or the moments by more than harmonic forces allow. So its stability isn't known, and the same may have spoilt the numbers here.", "The remaining notes are on the crystal's structure and ground state.", "The magnetic order is undecided, since the lowest states are too close to rank with confidence.", "The ground state's Fermi level lies about 0.2 eV below a gap of about 1.3 eV, with 2 holes between them for every 24 atoms.", "With an open 4f shell on Yb, the crystal may really have a gap: in our tests r²SCAN left none in NaYbS₂, to which HSE06 gave 2.2 eV."]}, "run_times": {"this_property": ["Drawing of randomly displaced supercells: 2 s on 4 vCPUs (AMD EPYC).", "r²SCAN single point, 74 runs (spin-polarised): from 3.1 min (72 atoms, 36 k-points) to 20 min (120 atoms, 18 k-points) on 16 vCPUs, summing to 8.7 h.", "phono3py and FourPhonon, phonon Boltzmann transport with three-phonon scattering and randomly sampled four-phonon processes, after a fit of force constants to given forces (24 atoms, 315 three-phonon q-points): 12 min on 16 vCPUs (AMD EPYC).", "Together these used 142 vCPU-hours."]}}